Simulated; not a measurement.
{"material": "amorphous SiO₂/largely crystalline HfO₂ with an oxide layer of 50% Rb and 50% Sr, at 10.9×10¹⁴ cations/cm²", "family": "thinner and thicker dipole layers between amorphous silica and largely crystalline hafnia", "design": {"dopant": "Rb", "codopant": "Sr", "share": 50, "cations": 12}, "added_cations_1e14_per_cm2": {"Rb": 5.44, "Sr": 5.44}, "method": "Learned potentials made this structure. NEP89 quenched the two films, and PET-MAD relaxed them, and then, with every mass set to 25 u, melted the middle of the stack at 5000 K, held it at 3200 K for 4.5 ps, cooled it to 1400 K in 9 ps and then to 100 K, and relaxed it. r²SCAN at 500 eV (PAW, Γ point, dipole correction) then relaxed it for up to 12 steps, towards 0.12 eV/Å. Atoms tagged 0 stayed where the potentials put them, and those tagged 2 moved as one body. The undoped stacks' and crystalline oxides' values were calculated beforehand in the DFT code, with the same PAW files. A threshold shift is the vacuum step of a blank, which is the same stack with a layer of HfO₂, less this stack's. The blank's layer has as many cations as this one. What HSE06 adds to the blank is taken from a blank with eight. No cell was tested for whether bonds still join the silica to the hafnia.", "check_against_measurements": "At this dose the method failed its check. With La, Al and Y, mean shifts from the blank were 0.37 V off, where predicting no shift gives 0.29, though the three came out in the measured order. From the stack with no layer, which wasn't the check's zero, they were 0.20 V off. The measured values were interpolated or scaled from other doses, and the other elements and quantities are unchecked at this one. No measured shift was compared for Rb. Measured with Sr alone, in other stacks: the most negative of five caps of unknown dose (Kirsch et al., Applied Physics Letters, 2008), whose shifts were 0.25 to 0.6 V in size (Sivasubramani et al., VLSI Symposium 2007).", "limits": "There is no silicon channel, gate metal or fixed charge, and the layer was put at the interface by hand. The potentials have no explicit long-range electrostatics. PET-MAD's energies favour large dipoles more than r²SCAN's do, so it probably exaggerates differences between layers. The slab's free faces can set its gap. The melt's height is fixed by an assumed volume for each oxide, which the added thickness mostly repeats.", "note": "This is one small glass. Its step scatters from glass to glass by 0.6 to 1.2 V, depending on the layer, so only the mean of many is a prediction. A state's shares are as the DFT code divides it among the atoms, and another division would give other shares.", "zero_of_the_shifts": "The blank only adds HfO₂ to HfO₂, which should shift nothing, yet its vacuum step lies 0.41 ± 0.05 V from that of the stack with no layer, for an unknown cause. So the zero of these shifts is unsure by about that much, and those from the blank were mostly more negative than the measured ones.", "threshold_shift_of_all_cells_V": {"mean": -2.36, "standard_error": 0.113, "cells": 120, "mean_from_the_stack_with_no_layer": -1.944}, "r2SCAN": {"vacuum_step_hafnia_less_silica_eV": 1.234, "slab_gap_eV": 3.091, "highest_filled_state_shares": {"O": 0.96, "Si": 0.0, "Hf": 0.04, "Rb": 0.0, "Sr": 0.0}, "lowest_empty_state_shares": {"O": 0.67, "Si": 0.26, "Hf": 0.0, "Rb": 0.03, "Sr": 0.04}, "threshold_shift_V": -2.692, "largest_force_left_eV_per_angstrom": 0.074, "dopants": {"Rb": {"effective_coordination_number": 4.21, "oxygen_bond_angstrom": 2.853, "share_of_its_oxygens_on_Si": 0.58, "share_of_its_oxygens_on_Hf": 0.47}, "Sr": {"effective_coordination_number": 4.89, "oxygen_bond_angstrom": 2.498, "share_of_its_oxygens_on_Si": 0.38, "share_of_its_oxygens_on_Hf": 0.67}}, "Si_O_Si_bridges": 43, "oxygens_on_one_Si": 10, "O_O_bonds": 0}, "structure_from_the_learned_potentials": {"cell_angstrom": [10.5, 10.5, 31.0], "elements": "O O O O O O O O O Si O O Si Si O Si Si Si O O O O O O O Si O O O O O Si O O O O O O O O O O Si Si Si O Si O O O Si O O O Si Si O O Si Si Si O Si O Si Si O O Si O Si Si O Hf O O O O O O O Hf Hf O O O Hf Hf O Hf O O O Hf Hf O Hf O O O Hf O O O O O O Hf O O O O Hf O O Hf O Hf Hf O O O O Hf O Hf O O O O O Hf O Hf Hf O Hf Hf O Hf O Hf O O Rb Rb Sr O Sr Sr Rb Rb O O O Sr Rb O Sr Rb Sr O O O O", "tags": "100100010010101110101101110110001101111000110010000000101110111110110000222121121221112121122211111112121211212221111122122112111222221221222122111111111111111111111", "positions_angstrom": [[2.391, 2.38, 10.452], [7.977, 2.748, 7.075], [0.426, 9.484, 7.657], [1.529, 7.981, 14.927], [2.584, 2.646, 5.947], [4.185, 0.449, 6.408], [9.515, 9.741, 5.47], [1.562, 5.436, 10.117], [2.039, 4.202, 7.973], [7.746, 1.691, 8.27], [0.686, 8.952, 12.604], [6.371, 1.012, 7.813], [3.386, 1.752, 9.335], [0.568, 9.525, 6.03], [5.787, 4.076, 13.679], [5.114, 4.397, 9.518], [1.022, 6.49, 11.242], [9.56, 9.828, 8.445], [6.647, 9.785, 10.549], [1.297, 8.131, 5.533], [8.504, 6.413, 10.13], [4.251, 0.521, 9.94], [8.597, 4.931, 5.833], [10.09, 6.139, 11.988], [7.89, 2.319, 9.732], [1.701, 1.498, 11.728], [0.085, 3.268, 6.445], [8.202, 8.088, 12.115], [5.206, 4.482, 11.132], [8.351, 9.051, 7.689], [9.152, 0.88, 8.275], [5.559, 10.349, 7.066], [2.597, 1.402, 12.994], [7.504, 5.492, 12.341], [2.138, 6.81, 7.709], [3.395, 8.625, 13.165], [9.755, 9.569, 10.05], [5.92, 9.0, 12.916], [1.974, 6.615, 12.546], [9.245, 4.48, 8.417], [2.243, 1.184, 8.099], [7.773, 6.522, 7.784], [8.531, 6.574, 11.714], [4.69, 8.102, 12.349], [9.147, 3.828, 6.909], [1.614, 5.299, 5.65], [5.867, 5.109, 12.508], [8.038, 7.598, 5.447], [1.598, 0.23, 5.697], [6.657, 4.666, 9.044], [1.607, 3.85, 6.455], [4.051, 5.562, 8.967], [10.165, 6.702, 6.813], [6.602, 9.758, 5.926], [7.268, 9.476, 12.064], [1.216, 6.734, 6.374], [1.501, 0.096, 10.813], [5.059, 6.552, 12.683], [5.157, 9.653, 9.886], [2.69, 1.112, 6.53], [5.508, 0.665, 17.267], [1.074, 7.859, 10.374], [0.595, 9.292, 10.981], [4.47, 8.442, 10.76], [1.879, 8.052, 13.41], [8.066, 5.465, 8.965], [4.454, 2.968, 8.989], [7.957, 0.19, 12.761], [8.619, 6.443, 6.411], [5.19, 9.317, 8.298], [2.451, 5.576, 8.721], [8.099, 9.102, 6.077], [5.441, 3.938, 23.735], [3.972, 7.439, 25.123], [2.676, 2.192, 25.498], [1.832, 3.476, 16.144], [5.118, 9.188, 25.548], [3.987, 2.44, 21.303], [9.213, 5.768, 21.156], [7.971, 3.94, 23.545], [1.618, 7.6, 19.843], [6.558, 5.688, 24.026], [1.307, 2.192, 24.023], [1.489, 2.148, 21.851], [6.733, 5.738, 21.865], [10.137, 8.697, 18.309], [1.309, 9.19, 24.02], [10.445, 3.309, 16.473], [10.37, 2.188, 25.549], [2.911, 0.391, 21.406], [6.995, 7.537, 19.821], [2.677, 9.193, 25.495], [2.675, 5.695, 25.496], [3.972, 0.439, 25.125], [8.165, 3.968, 21.332], [6.828, 2.132, 21.931], [2.62, 3.985, 21.41], [0.05, 1.896, 17.888], [9.515, 4.935, 17.058], [3.956, 5.43, 20.877], [5.57, 9.221, 20.132], [2.722, 7.44, 23.538], [1.569, 9.264, 21.883], [5.116, 5.688, 25.548], [9.231, 3.609, 19.615], [7.926, 5.692, 25.502], [6.563, 3.903, 19.985], [5.64, 2.039, 20.266], [0.191, 3.941, 23.736], [9.618, 0.447, 19.938], [0.192, 7.441, 23.735], [10.37, 9.19, 25.548], [9.222, 7.44, 25.128], [9.485, 2.617, 14.947], [9.314, 2.23, 21.689], [5.67, 5.911, 19.817], [1.68, 0.422, 19.762], [0.386, 9.266, 20.041], [3.97, 3.938, 25.126], [7.972, 0.44, 23.543], [4.381, 0.392, 19.97], [7.928, 2.192, 25.503], [7.973, 7.439, 23.544], [0.14, 2.209, 20.051], [1.625, 5.714, 21.922], [6.559, 2.191, 24.028], [4.061, 9.109, 21.614], [6.804, 9.22, 21.885], [7.002, 0.472, 19.955], [2.721, 0.441, 23.539], [5.444, 0.441, 23.736], [9.224, 0.439, 25.127], [0.193, 0.44, 23.732], [1.307, 5.692, 24.022], [2.934, 7.371, 21.287], [5.118, 2.189, 25.553], [6.56, 9.19, 24.025], [8.29, 0.412, 21.492], [5.446, 7.439, 23.735], [9.222, 3.94, 25.13], [7.927, 9.193, 25.501], [8.104, 7.369, 21.493], [2.719, 3.941, 23.541], [10.369, 5.691, 25.55], [2.617, 8.746, 17.462], [2.86, 4.114, 13.783], [2.809, 2.174, 17.891], [5.363, 2.082, 18.224], [7.233, 3.702, 17.515], [0.102, 5.696, 19.183], [9.573, 7.07, 15.43], [0.876, 0.447, 14.822], [9.352, 8.963, 21.378], [5.776, 5.511, 17.942], [5.831, 9.71, 18.026], [8.516, 10.481, 17.879], [5.538, 7.492, 16.192], [4.408, 7.582, 19.674], [10.464, 2.593, 9.574], [5.138, 1.16, 13.988], [8.479, 2.473, 12.837], [6.839, 1.063, 16.434], [1.633, 3.671, 19.668], [0.233, 2.167, 11.867], [4.071, 0.545, 16.537]]}, "structure_after_r2SCAN": {"cell_angstrom": [10.5, 10.5, 31.0], "elements": "O O O O O O O O O Si O O Si Si O Si Si Si O O O O O O O Si O O O O O Si O O O O O O O O O O Si Si Si O Si O O O Si O O O Si Si O O Si Si Si O Si O Si Si O O Si O Si Si O Hf O O O O O O O Hf Hf O O O Hf Hf O Hf O O O Hf Hf O Hf O O O Hf O O O O O O Hf O O O O Hf O O Hf O Hf Hf O O O O Hf O Hf O O O O O Hf O Hf Hf O Hf Hf O Hf O Hf O O Rb Rb Sr O Sr Sr Rb Rb O O O Sr Rb O Sr Rb Sr O O O O", "tags": "100100010010101110101101110110001101111000110010000000101110111110110000222121121221112121122211111112121211212221111122122112111222221221222122111111111111111111111", "positions_angstrom": [[2.359, 2.396, 10.448], [7.977, 2.748, 7.075], [0.426, 9.484, 7.657], [1.388, 7.938, 14.959], [2.584, 2.646, 5.947], [4.185, 0.449, 6.408], [9.515, 9.741, 5.47], [1.548, 5.468, 10.102], [2.039, 4.202, 7.973], [7.746, 1.691, 8.27], [0.617, 8.956, 12.625], [6.371, 1.012, 7.813], [3.363, 1.768, 9.352], [0.568, 9.525, 6.03], [5.644, 4.128, 13.703], [5.111, 4.398, 9.526], [0.996, 6.506, 11.247], [9.56, 9.828, 8.445], [6.594, 9.755, 10.527], [1.297, 8.131, 5.533], [8.444, 6.425, 10.132], [4.217, 0.524, 9.932], [8.597, 4.931, 5.833], [10.04, 6.144, 11.938], [7.878, 2.333, 9.722], [1.622, 1.588, 11.759], [0.085, 3.268, 6.445], [8.136, 8.098, 12.101], [5.196, 4.477, 11.126], [8.351, 9.051, 7.689], [9.152, 0.88, 8.275], [5.559, 10.349, 7.066], [2.488, 1.546, 13.043], [7.421, 5.511, 12.333], [2.138, 6.81, 7.709], [3.299, 8.623, 13.198], [9.739, 9.565, 10.043], [5.828, 9.024, 12.892], [1.912, 6.615, 12.57], [9.245, 4.48, 8.417], [2.243, 1.184, 8.099], [7.773, 6.522, 7.784], [8.474, 6.579, 11.725], [4.585, 8.126, 12.352], [9.147, 3.828, 6.909], [1.614, 5.299, 5.65], [5.776, 5.138, 12.524], [8.038, 7.598, 5.447], [1.598, 0.23, 5.697], [6.657, 4.666, 9.044], [1.607, 3.85, 6.455], [4.051, 5.562, 8.967], [10.165, 6.702, 6.813], [6.602, 9.758, 5.926], [7.19, 9.474, 12.058], [1.216, 6.734, 6.374], [1.417, 0.158, 10.874], [4.966, 6.577, 12.631], [5.103, 9.644, 9.888], [2.69, 1.112, 6.53], [4.534, 0.829, 17.268], [1.069, 7.892, 10.398], [0.562, 9.313, 11.017], [4.365, 8.471, 10.758], [1.776, 8.041, 13.458], [8.066, 5.465, 8.965], [4.438, 2.972, 8.995], [7.877, 0.202, 12.714], [8.619, 6.443, 6.411], [5.19, 9.317, 8.298], [2.451, 5.576, 8.721], [8.099, 9.102, 6.077], [4.373, 4.106, 23.753], [2.904, 7.606, 25.14], [1.608, 2.359, 25.516], [1.034, 3.596, 16.294], [4.05, 9.356, 25.566], [2.93, 2.628, 21.242], [8.151, 5.917, 21.181], [6.903, 4.107, 23.563], [0.59, 7.758, 19.848], [5.49, 5.856, 24.044], [0.239, 2.359, 24.041], [0.438, 2.312, 21.869], [5.668, 5.905, 21.869], [9.215, 8.935, 18.222], [0.24, 9.358, 24.038], [9.631, 3.43, 16.462], [9.301, 2.356, 25.567], [1.874, 0.556, 21.436], [5.951, 7.698, 19.834], [1.609, 9.361, 25.513], [1.607, 5.862, 25.514], [2.903, 0.606, 25.143], [7.099, 4.131, 21.375], [5.773, 2.28, 21.946], [1.578, 4.162, 21.449], [-0.946, 2.08, 17.922], [8.645, 5.062, 16.993], [2.9, 5.596, 20.895], [4.542, 9.385, 20.165], [1.653, 7.608, 23.556], [0.517, 9.436, 21.877], [4.048, 5.855, 25.566], [8.161, 3.767, 19.629], [6.858, 5.859, 25.52], [5.51, 4.068, 20.02], [4.626, 2.197, 20.281], [-0.877, 4.108, 23.754], [8.614, 0.618, 19.977], [-0.876, 7.608, 23.753], [9.302, 9.358, 25.566], [8.154, 7.607, 25.146], [8.97, 2.559, 14.879], [8.261, 2.404, 21.72], [4.625, 6.076, 19.855], [0.672, 0.591, 19.772], [-0.615, 9.437, 20.027], [2.902, 4.105, 25.144], [6.904, 0.608, 23.561], [3.355, 0.564, 19.997], [6.86, 2.36, 25.521], [6.905, 7.606, 23.562], [-0.901, 2.387, 20.114], [0.565, 5.89, 21.926], [5.491, 2.358, 24.046], [3.021, 9.286, 21.64], [5.773, 9.389, 21.9], [5.991, 0.631, 19.96], [1.653, 0.608, 23.557], [4.375, 0.608, 23.754], [8.156, 0.606, 25.144], [-0.875, 0.608, 23.75], [0.239, 5.859, 24.04], [1.884, 7.535, 21.321], [4.05, 2.357, 25.57], [5.491, 9.357, 24.043], [7.252, 0.558, 21.51], [4.377, 7.607, 23.753], [8.153, 4.107, 25.147], [6.859, 9.36, 25.519], [7.055, 7.529, 21.518], [1.651, 4.108, 23.559], [9.301, 5.858, 25.568], [1.922, 8.836, 17.588], [2.741, 4.189, 14.328], [1.865, 2.271, 18.094], [4.426, 2.233, 18.224], [6.356, 3.925, 17.648], [-0.89, 5.816, 19.265], [9.302, 7.404, 15.757], [0.734, 0.66, 14.924], [8.314, 9.088, 21.312], [4.804, 5.69, 17.971], [4.739, 9.873, 18.051], [7.682, 10.774, 17.825], [5.014, 7.751, 16.33], [3.372, 7.745, 19.722], [10.458, 2.601, 9.568], [4.987, 1.212, 13.94], [8.306, 2.514, 12.705], [5.901, 1.138, 16.453], [0.577, 3.85, 19.71], [0.155, 2.263, 11.833], [3.121, 0.785, 16.48]]}, "run_times": ["melt and quench of 2 cells with the learned potential PET-MAD, 64 runs (165 atoms): 2,137 to 5,387 s each on 4 vCPUs (AMD EPYC, Intel Xeon).", "r²SCAN relaxation, 121 runs (165 atoms): 129 to 1,321 s each on 16 vCPUs (AMD EPYC, Intel Xeon).", "HSE06 single point, 4 runs (165 atoms): 450 to 978 s each on 16 vCPUs (AMD EPYC, Intel Xeon)."]}